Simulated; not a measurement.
{"material": "amorphous Ge₂₈In₁₀Te₃₄S₂₈", "family": "selector and phase-change alloys", "design": {"base": "Te", "second": "S", "second_percent": 28, "third": "Ge", "third_percent": 28, "fourth": "In", "fourth_percent": 10}, "nominal_atomic_percent": {"Ge": 28.0, "In": 10.0, "S": 28.0, "Te": 34.0}, "method": "One cell of this glass, which learned potentials quenched from the melt and DFT then relaxed. One cell's values scatter about the glass's. The melts were cooled under a load, which was chosen to bring six trial glasses near their measured densities. So fast a quench leaves more disorder than a real glass has, and the composition may really crystallise or unmix. VASP then calculated the cells in r²SCAN+rVV10 at one k-point, without spin. A cell counts as relaxed if no force is over 0.15 eV/Å. A learned potential proposes how the ions follow a strain or a field, and directions in which it slides are pinned. That can leave one cell's modulus a fifth too high. The moduli are Voigt's averages, an upper bound. Neighbours are counted within 0.4 Å of the sum of their covalent radii but not across four-membered rings, and their means are over the atoms. The mean bond length averages each kind of bond's median. The formation energy is from the elements' crystals and molecules, whose runs had their own cutoff and k-meshes, with no correction. The electrons' responses are plain r²SCAN's. The spectrum is of independent electrons on a finer mesh, with the empty bands raised by HSE06's shift. Tauc's line is fitted where α is 100,000 to 400,000 per cm. The index is at 1550 nm, from that spectrum alone. The index leaves out the defects' absorption, below the Tauc gap or under 0.25 eV in r²SCAN. A nearly gapless cell's index can be a fifth from the others'.", "check_against_measurements": {"summary": "Against measurements on chalcogenide films and glasses, this method's mean error, and its root-mean-square error in a change, were: density 3% low and 4% (32 cases, and 1 with no value); Young's modulus 14% low and 20% (32 cases); index 7% high and 11% (18 cases); dielectric constant κ 4% high and 24% (8 cases, and 2 with no value); Tauc gap 22% low and 29% (27 cases). Over amorphous materials of all sorts, they were 1% high and 2% for 50 bond lengths, and 1% high and 13% for 53 coordination numbers. Between like materials the Tauc gap did no better than predicting no change. There were too few cases to judge dielectric constant κ. No formation energy or thermal conductivity was compared.", "properties": {"density": {"bar": "met", "least_change_taken_as_resolved": "10%"}, "Young's modulus": {"bar": "missed, with an error in a change of 20%, against a bar of 13% and 44% for predicting no change", "least_change_taken_as_resolved": "22%"}, "refractive index": {"bar": "missed, with an error in a change of 11%, against a bar of 3.5% and 22% for predicting no change", "least_change_taken_as_resolved": "13%"}, "mean bond length": {"bar": "missed, with an error in a change of 2.7% among films, against a bar of 2% and 22% for predicting no change", "least_change_taken_as_resolved": "4%"}, "mean coordination number": {"bar": "missed, with an error in a change of 13% (15% among films), against a bar of 10% and 69% for predicting no change", "least_change_taken_as_resolved": "17%"}}, "failed": {"Tauc gap, between like materials": "an error in a change of 29%, against a bar of 9% and 24% for predicting no change"}}, "atoms_in_the_cell": {"Ge": 28, "In": 10, "S": 28, "Te": 34}, "density_g_per_cm3": 4.792, "youngs_modulus_gpa": 28.173, "mean_coordination": 2.98, "mean_bond_length_angstrom": 2.576, "formation_energy_ev_per_atom": -0.164, "static_dielectric_constant": 17.978, "refractive_index": 3.535, "tauc_gap_ev": 0.766, "bulk_modulus_gpa": 19.974, "shear_modulus_gpa": 11.136, "electronic_dielectric_constant": 10.802, "hse06_gap_between_levels_at_gamma_ev": 0.869, "failures": [], "structure_from_the_learned_potential": {"cubic_cell_side_angstrom": 14.206, "positions_angstrom": {"Ge": [[8.179, 2.002, 3.427], [5.945, 5.336, 2.623], [11.64, 4.401, 10.599], [7.834, 9.613, 10.099], [9.505, 13.613, 5.194], [6.623, 7.242, 7.521], [7.479, 11.367, 0.467], [10.178, 2.43, 7.882], [11.138, 9.503, 9.393], [12.567, 1.655, 7.465], [5.892, 9.88, 13.425], [0.513, 12.354, 13.964], [3.868, 2.994, 13.142], [9.922, 6.996, 12.385], [0.317, 1.46, 13.206], [0.164, 11.141, 7.549], [1.237, 1.396, 2.669], [0.269, 13.33, 8.835], [12.32, 10.125, 12.616], [5.469, 11.749, 8.319], [0.613, 8.986, 0.717], [3.038, 0.33, 10.735], [3.55, 5.44, 12.384], [4.547, 2.373, 3.955], [12.213, 5.088, 5.952], [4.34, 7.039, 14.164], [12.52, 10.872, 1.821], [2.796, 8.869, 5.786]], "In": [[9.104, 4.264, 0.423], [4.524, 14.05, 1.377], [10.442, 13.159, 10.174], [6.228, 13.993, 11.604], [11.634, 2.666, 2.86], [1.955, 5.96, 3.835], [5.172, 0.959, 7.711], [13.0, 12.999, 4.589], [2.933, 13.197, 5.366], [8.207, 7.892, 1.377]], "S": [[8.228, 7.623, 9.252], [9.023, 10.195, 1.592], [0.767, 11.697, 5.397], [3.804, 5.772, 1.878], [10.174, 6.6, 0.492], [2.424, 13.698, 2.803], [9.421, 3.962, 3.048], [6.682, 13.664, 9.055], [6.567, 7.67, 13.635], [11.564, 13.792, 6.418], [6.882, 7.225, 3.359], [10.051, 0.551, 3.186], [12.584, 2.989, 5.286], [12.714, 0.319, 9.567], [4.717, 2.233, 1.79], [0.523, 10.26, 12.847], [0.559, 11.183, 1.914], [6.64, 4.596, 0.676], [1.278, 2.633, 0.855], [13.386, 0.56, 2.815], [5.876, 4.092, 4.511], [2.003, 2.243, 11.715], [12.441, 8.811, 1.067], [12.262, 11.285, 10.473], [5.14, 0.518, 5.072], [11.529, 11.215, 3.725], [3.634, 13.063, 7.812], [1.363, 12.925, 10.722]], "Te": [[0.067, 5.877, 7.298], [2.058, 3.014, 4.608], [13.962, 3.794, 9.07], [10.94, 2.102, 14.19], [6.297, 4.816, 8.884], [6.009, 2.532, 11.613], [3.904, 6.557, 5.875], [12.871, 3.765, 13.016], [9.525, 1.688, 10.309], [3.887, 13.075, 13.043], [1.333, 7.722, 10.518], [3.681, 9.49, 0.553], [1.066, 6.128, 12.844], [6.639, 11.046, 5.996], [2.32, 9.753, 8.235], [12.448, 9.534, 7.06], [11.82, 6.606, 3.864], [11.917, 12.478, 14.081], [6.663, 12.759, 2.473], [8.248, 1.687, 6.276], [13.531, 5.07, 2.341], [12.232, 7.068, 11.205], [3.911, 6.584, 10.057], [8.629, 4.877, 11.76], [8.575, 13.036, 12.833], [4.053, 3.443, 7.92], [10.219, 5.155, 7.754], [9.213, 9.546, 12.304], [0.686, 8.408, 4.345], [1.206, 0.858, 7.099], [5.453, 10.395, 10.849], [4.316, 10.686, 4.501], [8.497, 6.231, 5.775], [9.099, 11.258, 8.44]]}}, "structure_relaxed_by_dft": {"cubic_cell_side_angstrom": 14.288, "positions_angstrom": {"Ge": [[8.334, 2.088, 3.318], [6.125, 5.446, 2.603], [12.187, 4.513, 10.543], [7.858, 9.561, 10.104], [9.401, 13.688, 5.051], [6.72, 7.181, 7.415], [7.55, 11.42, 0.338], [10.05, 2.419, 8.14], [11.162, 9.485, 9.449], [12.175, 1.194, 7.637], [5.947, 9.903, 13.458], [0.547, 12.383, 14.066], [3.818, 3.036, 13.22], [10.09, 6.981, 12.352], [0.297, 1.574, 13.403], [0.207, 11.197, 7.571], [1.348, 1.388, 2.757], [0.043, 13.31, 8.975], [12.367, 10.122, 12.787], [4.688, 12.174, 8.584], [0.646, 9.05, 0.886], [2.933, 0.475, 10.709], [3.651, 5.512, 12.514], [4.782, 2.364, 3.817], [12.195, 4.938, 6.051], [4.441, 7.059, 0.066], [12.591, 10.947, 1.907], [2.753, 8.88, 5.703]], "In": [[9.254, 4.284, 0.294], [4.618, 14.207, 1.158], [10.285, 13.008, 10.362], [6.26, 14.243, 11.609], [11.807, 2.714, 2.857], [1.465, 5.734, 4.696], [5.441, 1.063, 7.391], [13.128, 13.129, 4.686], [3.273, 13.093, 5.004], [8.376, 7.922, 1.277]], "S": [[8.233, 7.569, 9.231], [9.064, 10.297, 1.532], [0.841, 11.862, 5.462], [4.045, 6.173, 2.15], [10.358, 6.638, 0.371], [2.517, 13.733, 2.624], [9.568, 4.014, 2.954], [6.472, 13.775, 9.084], [6.635, 7.726, 13.693], [11.39, 13.634, 6.472], [7.276, 7.207, 3.393], [10.184, 0.582, 3.161], [12.465, 2.843, 5.426], [12.465, 0.1, 9.751], [4.721, 2.33, 1.629], [0.481, 10.257, 13.022], [0.543, 11.286, 2.01], [6.779, 4.71, 0.64], [1.281, 2.72, 1.003], [13.546, 0.582, 2.893], [6.062, 4.102, 4.439], [1.909, 2.338, 11.794], [12.571, 8.824, 1.31], [12.275, 11.233, 10.624], [5.491, 0.452, 4.799], [11.572, 11.387, 3.789], [3.289, 13.772, 7.402], [1.309, 13.047, 10.766]], "Te": [[14.274, 5.925, 7.346], [2.344, 2.72, 4.821], [0.337, 4.115, 9.416], [11.149, 2.147, 14.246], [6.391, 4.833, 8.821], [5.953, 2.684, 11.654], [3.926, 6.592, 5.893], [13.11, 3.955, 13.135], [9.418, 1.612, 10.496], [3.902, 13.205, 12.932], [1.435, 7.859, 10.577], [3.724, 9.577, 0.468], [1.145, 6.291, 12.931], [6.303, 11.099, 6.562], [2.416, 9.865, 8.167], [12.55, 9.608, 7.122], [11.832, 6.576, 4.035], [12.034, 12.567, 14.209], [6.692, 12.821, 2.321], [8.336, 1.761, 6.27], [13.655, 5.066, 2.575], [12.405, 7.228, 11.175], [3.891, 6.492, 10.065], [8.727, 4.908, 11.757], [8.626, 13.191, 12.886], [4.192, 3.477, 7.807], [10.297, 5.113, 7.957], [9.269, 9.516, 12.288], [0.644, 8.463, 4.306], [0.473, 0.949, 7.269], [5.497, 10.302, 10.912], [4.482, 10.56, 4.496], [8.702, 6.085, 5.83], [8.999, 11.294, 8.456]]}}, "run_times": ["melt and quench on a learned NEP in LAMMPS, and an anneal on PET-MAD-S 1.6, 6 runs (100 atoms): 784 to 1,366 s each on 4 vCPUs (AMD EPYC, Intel Xeon).", "r²SCAN+rVV10 relaxation in VASP, 6 runs (100 atoms): 529 to 1,107 s each on 16 vCPUs (AMD EPYC, Intel Xeon).", "r²SCAN response to a field in VASP, 3 runs (100 atoms): 1,917 to 3,189 s each on 16 vCPUs (AMD EPYC).", "r²SCAN+rVV10 force constants in VASP, 3 runs (100 atoms): 632 to 872 s each on 16 vCPUs (AMD EPYC).", "r²SCAN+rVV10 elastic constants in VASP, 6 runs (100 atoms): 700 to 1,390 s each on 16 vCPUs (AMD EPYC, Intel Xeon).", "HSE06 levels in VASP, 4 runs (100 atoms): 151 to 210 s each on 16 vCPUs (Intel Xeon).", "r²SCAN optical spectrum in VASP, 4 runs (100 atoms): 523 to 1,260 s each on 16 vCPUs (AMD EPYC, Intel Xeon).", "r²SCAN response to a field in VASP, with no result: 76 s on 16 vCPUs (Intel Xeon)."]}